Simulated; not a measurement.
{"formula": "Ni(IO3)2·2H2O", "space_group": "Pbca", "property": "magnetic ordering temperature, exchange couplings and magnons", "method": {"name": "r²SCAN+rVV10 fit to collinear orders' energies, with a classical Monte Carlo", "program": "The DFT code and UppASD 6.0.2", "known_error": "On insulators in our tests, it came within a quarter of the measured ordering temperature for 8 of 17, and was mostly too high."}, "notes": ["These values belong to the calculated collinear order, which may well not be the real one, and another order would have others.", "The couplings are from the energies of collinear orders, with the relaxed crystal held. 12 runs were made, in cells of up to 120 atoms. The k-meshes have 8 to 18 points.", "The magnons are from linear spin-wave theory without anisotropy.", "The Curie–Weiss temperature is much rougher than an ordering temperature, and can have the wrong sign where couplings compete.", "A coupling's neighbours are the number of such pairs that an atom of its first site has, on average.", "With the same couplings, quantum spins S would have mean-field and Curie–Weiss temperatures (S + 1)/S times as large as these classical ones.", "For Cr, Mn, Fe and Ni, r²SCAN's couplings are about 1.2 to 2.2 times too strong (judging by Alaei et al., arXiv:2504.15764). Classical spins order too low, which partly hides that in the temperature.", "The values leave out spin–orbit coupling.", "The remaining notes are on the crystal's structure and ground state.", "Without a U, the gap in r²SCAN+rVV10 of a compound with moments on an open d shell can be several times too narrow.", "r²SCAN+rVV10 can choose the wrong magnetic order, or give one to a crystal that really has none."], "caution": "Some of these results are doubtful; see the notes after them.", "values": {"neel_temperature_K": 2.6, "mean_field_temperature_K": 4.0, "curie_weiss_temperature_K": -4.0, "model_keeps_the_order": true, "magnon_bandwidth_meV": 1.0, "fastest_magnon_speed_km_per_s": 0.7, "slowest_magnon_speed_km_per_s": 0.3, "mean_spins_with_what_they_induce_μB": {"Ni": 2.0}, "chief_couplings": [{"pair": "Ni–Ni", "distance_Å": 5.57, "neighbours": 4, "spins": "opposed", "J_meV": -0.23}, {"pair": "Ni–Ni", "distance_Å": 7.51, "neighbours": 4, "spins": "opposed", "J_meV": -0.03}]}, "measured": ["Measured on Ni(IO3)2(H2O)2 (phase not stated): Curie-Weiss temperature -5 K.", "Measured: Néel temperature 3.08 K (β, nuclear magnetic resonance)."], "structure": {"cell": {"a": 6.508, "b": 9.048, "c": 11.988}, "sites": [["Ni", "4a", 0, 0, 0], ["H", "8c", 0.2743, 0.0669, 0.1473], ["H", "8c", 0.249, 0.6053, 0.645], ["I", "8c", 0.2149, 0.2252, 0.3649], ["O", "8c", 0.0527, 0.7104, 0.4492], ["O", "8c", 0.1725, 0.7222, 0.2265], ["O", "8c", 0.1758, 0.0761, 0.8719], ["O", "8c", 0.2413, 0.0183, 0.5971]], "relaxed_in": "r²SCAN+rVV10", "starting_structure": "a measured one from the Crystallography Open Database"}, "ground_state": {"method": "r²SCAN+rVV10", "program": "dft", "energy_above_hull_meV_per_atom": 0, "magnetic_order": "antiferromagnetic"}, "notes_on_the_results": {"notes": ["They are fitted to E = −Σ J e·e over pairs of unit vectors, so a positive J favours parallel spins. There are 5 couplings, out to 9.0 Å, which take in those of longer bonds. Of the couplings, 3 are too small to tell from none, and taken as none. The fit misses the energies by 0.02 meV per spin, where those energies span 1.0 meV per spin. So large a misfit could hide weak couplings that matter, so the results are rough.", "All of one atom's couplings add up to: Ni +1.03 meV. In such a sum each counts as positive where it favours this order. In the model, parallel spins lie 1.0 meV per spin above this order, with the structure held.", "In the model this order is stable against every small turn, so no spiral, canting or other order lies lower."]}, "run_times": {"this_property": ["r²SCAN+rVV10 single point, 12 runs (spin-polarised): from 24 s (60 atoms, 18 k-points) to 45 s (120 atoms, 8 k-points) on 16 vCPUs, summing to 7.3 min.", "UppASD, classical Heisenberg Monte Carlo temperature scan with the model's ground state and spin waves (4 spins and 16 couplings per cell, supercells of some thousands of spins): 15 s on 16 vCPUs (Intel Xeon).", "Together these used 2.0 vCPU-hours."]}}